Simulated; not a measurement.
{"formula": "Pt2Se3S", "space_group": "P-3m1", "property": "electric field gradients and quadrupole couplings", "method": {"name": "r²SCAN+rVV10", "program": "dft", "known_error": "In our tests on 74 crystals, 83 quadrupole couplings of various elements lay typically 10% from the measured ones, and within 25% four times in five, though small ones can be far off."}, "notes": ["The gradients are for atoms at rest. Vzz is the tensor's principal value of largest size. A coupling is the size of eQVzz/h, for the isotope's tabulated quadrupole moment Q (Stone, IAEA, INDC(NDS)-0833, 2021). A site's number counts its element's sites in the structure's order.", "Spin–orbit coupling is left out, which can move the gradients at and beside Pt. In our tests it moved some heavy elements' by next to nothing, and Bi's in Bi₂Se₃ by over half."], "caution": "Some of these results are doubtful; see the notes after them.", "structure": {"cell": {"a": 7.353, "c": 5.3}, "sites": [["Pt", "1a", 0, 0, 0], ["Pt", "3e", 0.5, 0, 0], ["Se", "6i", 0.166, 0.834, 0.2529], ["S", "2d", "1/3", "2/3", 0.7886]], "relaxed_in": "r²SCAN+rVV10", "starting_structure": "a calculated one from the Alexandria database"}, "values": {"sites": {"Pt1": {"Vzz_1e21_V_per_m2": null}, "Pt2": {"Vzz_1e21_V_per_m2": null}, "Se": {"Vzz_1e21_V_per_m2": -6.53, "asymmetry": 0.07}, "S": {"Vzz_1e21_V_per_m2": -7.47, "asymmetry": 0.0, "Vzz_axis": "along c", "isotope": "33S", "quadrupole_coupling_size_MHz": 12.5, "highest_NQR_line_MHz": 6.27}}}, "ground_state": {"method": "r²SCAN+rVV10", "program": "dft", "energy_above_hull_meV_per_atom": 4, "magnetic_order": "none"}, "notes_on_the_results": {"notes": ["In 10²¹ V/m², Vzz comes out as +9.7 (asymmetry 0.00) at Pt1 and +8.1 (asymmetry 0.28) at Pt2. That isn't given as a value, since it's what is left of large parts that cancel, on which our codes have disagreed.", "By Löwdin's projections, S's p orbital along the axis of Vzz holds 1.59 electrons, and the two across it 1.42 each on average. These counts move charge from anions to cations, so they compare only between sites with like neighbours, and to about 0.03 electron. In our tests an imbalance of under 0.2 electron followed the gradient poorly.", "The remaining notes are on the crystal's structure and ground state.", "In r²SCAN+rVV10, a gap as narrow as this crystal's is often half the real one, or less."]}, "run_times": {"this_property": ["r²SCAN+rVV10 single point with electric field gradients (12 atoms, 175 k-points): 22 s on 4 vCPUs (AMD EPYC).", "r²SCAN+rVV10 single point (12 atoms, 175 k-points): 26 s on 4 vCPUs (AMD EPYC).", "Together these used 3.2 vCPU-minutes."]}}